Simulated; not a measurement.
{"formula": "MgCoPdO4", "space_group": "Imma", "property": "phonon spectrum", "method": {"name": "harmonic phonons by finite displacements in r²SCAN+U", "program": "The DFT code for the forces and phonopy 4.13 for the dynamical matrices, with our own scripts for the force constants, their interpolation and the sums", "known_error": "In our tests of r²SCAN on magnetic insulators, mostly with a U, the highest optical frequency at Γ, without any longitudinal shift, was typically 1% from the measured one and at worst 35% (17 crystals), and the entropy, which lacks the spins' part, up to 22% too low (4). Those tests had phonopy's usual interpolation, and not this one, which hasn't been tested against measurement. It's least sure for the softest sound waves, which it can make too stiff or too soft, and so for the displacements, above all in layers, chains or molecules."}, "notes": ["The force constants are from frozen waves at 5 distinct wavevectors, on a superlattice that is at least 11 Å across.", "The sums over the modes are given whether or not the crystal survives to each temperature, and leave out anharmonicity, thermal expansion and the spins' part.", "An instability between the calculated wavevectors could be missed, as could a weak one to a uniform strain.", "The Debye temperature is that of a Debye spectrum with the same mean frequency, and can lie far from the usual one, which rests on the sound waves.", "Wavevectors q are in the reciprocal axes of the conventional cell.", "The remaining notes are on the crystal's structure and ground state.", "In our tests on oxides, the gap in r²SCAN with a U missed measured ones by 0.5 eV on average, and was about as often too wide as too narrow.", "r²SCAN+U can choose the wrong magnetic order, or give one to a crystal that really has none."], "caution": "Some of these results are doubtful; see the notes after them.", "values": {"has_imaginary_modes": false, "highest_frequency_cm-1": 658, "optical_frequencies_at_gamma_cm-1": [133, 161, 170, 202, 205, 207, 231, 233, 235, 243, 245, 266, 293, 313, 348, 356, 358, 365, 367, 426, 429, 438, 446, 470, 470, 476, 478, 507, 521, 524, 527, 531, 574, 588, 590, 593, 598, 611, 627], "frequencies_at_zone_boundary_cm-1": {"q = (1/2, 0, 1/2)": [79, 80, 131, 142, 164, 166, 182, 195, 227, 236, 238, 246, 255, 277, 304, 311, 318, 332, 347, 353, 357, 388, 391, 435, 439, 448, 460, 466, 484, 499, 512, 517, 522, 533, 548, 561, 572, 580, 594, 604, 630, 658], "q = (0, 1/2, 1/2)": [85, 99, 124, 130, 135, 180, 186, 205, 218, 219, 224, 246, 265, 292, 297, 299, 303, 325, 336, 345, 346, 360, 402, 422, 450, 451, 465, 480, 486, 487, 504, 512, 548, 553, 554, 556, 578, 585, 598, 622, 630, 639], "q = (0, 0, 1)": [87, 113, 130, 131, 180, 183, 187, 189, 202, 215, 221, 259, 270, 286, 300, 319, 320, 324, 324, 342, 354, 389, 390, 423, 426, 461, 461, 463, 475, 486, 507, 517, 532, 533, 538, 548, 582, 589, 592, 613, 623, 639], "q = (1/2, 1/2, 0)": [119, 119, 135, 135, 180, 180, 194, 194, 210, 210, 239, 239, 270, 270, 287, 287, 333, 333, 348, 348, 381, 381, 398, 398, 441, 441, 468, 468, 490, 490, 519, 519, 541, 541, 570, 570, 581, 581, 598, 598, 621, 621]}, "dispersion_cm-1": {"(ζ, 0, 0)": {"ζ = 0": [0, 0, 0, 133, 161, 170, 202, 205, 207, 231, 233, 235, 243, 245, 266, 293, 313, 348, 356, 358, 365, 367, 426, 429, 438, 446, 470, 470, 476, 478, 507, 521, 524, 527, 531, 574, 588, 590, 593, 598, 611, 627], "ζ = 1/2*": [74, 100, 137, 142, 164, 166, 174, 191, 215, 234, 240, 249, 255, 288, 307, 308, 321, 321, 343, 356, 362, 390, 406, 414, 444, 446, 463, 475, 482, 487, 511, 518, 522, 539, 547, 561, 573, 574, 603, 609, 616, 651], "ζ = 1": [87, 113, 130, 131, 180, 183, 187, 189, 202, 215, 221, 259, 270, 286, 300, 319, 320, 324, 324, 342, 354, 389, 390, 423, 426, 461, 461, 463, 475, 486, 507, 517, 532, 533, 538, 548, 582, 589, 592, 613, 623, 639]}, "(0, ζ, 0)": {"ζ = 0": [0, 0, 0, 133, 161, 170, 202, 205, 207, 231, 233, 235, 243, 245, 266, 293, 313, 348, 356, 358, 365, 367, 426, 429, 438, 446, 470, 470, 476, 478, 507, 521, 524, 527, 531, 574, 588, 590, 593, 598, 611, 627], "ζ = 1/2*": [76, 96, 135, 138, 145, 180, 193, 197, 204, 206, 233, 251, 256, 282, 297, 307, 307, 329, 338, 344, 346, 387, 390, 402, 449, 453, 466, 481, 483, 486, 512, 515, 547, 554, 555, 572, 581, 581, 592, 606, 631, 632], "ζ = 1": [87, 113, 130, 131, 180, 183, 187, 189, 202, 215, 221, 259, 270, 286, 300, 319, 320, 324, 324, 342, 354, 389, 390, 423, 426, 461, 461, 463, 475, 486, 507, 517, 532, 533, 538, 548, 582, 589, 592, 613, 623, 639]}, "(0, 0, ζ)": {"ζ = 0": [0, 0, 0, 133, 161, 170, 202, 205, 207, 231, 233, 235, 243, 245, 266, 293, 313, 348, 356, 358, 365, 367, 426, 429, 438, 446, 470, 470, 476, 478, 507, 521, 524, 527, 531, 574, 588, 590, 593, 598, 611, 627], "ζ = 1/2*": [62, 64, 115, 125, 165, 171, 193, 197, 207, 226, 232, 247, 248, 268, 290, 295, 323, 334, 341, 356, 362, 363, 415, 436, 437, 444, 466, 472, 477, 481, 513, 515, 530, 534, 537, 564, 578, 589, 590, 609, 623, 630], "ζ = 1": [87, 113, 130, 131, 180, 183, 187, 189, 202, 215, 221, 259, 270, 286, 300, 319, 320, 324, 324, 342, 354, 389, 390, 423, 426, 461, 461, 463, 475, 486, 507, 517, 532, 533, 538, 548, 582, 589, 592, 613, 623, 639]}}, "density_of_states": {"bin_width_cm-1": 40, "percent_of_modes": [0, 1, 3, 6, 8, 7, 6, 8, 9, 4, 6, 8, 8, 8, 10, 7, 1]}, "mean_frequency_cm-1": 375, "mean_frequency_by_element_cm-1": {"Mg": 326, "Co": 219, "Pd": 267, "O": 453}, "debye_temperature_of_the_mean_frequency_K": 719, "widest_gap_cm-1": 0, "zero_point_energy_meV_per_atom": 69.7, "vibrational_free_energy_meV_per_atom": {"50 K": 70, "100 K": 69, "200 K": 62, "298 K": 48, "600 K": -29, "1000 K": -187}, "vibrational_entropy_J_per_K_mol_atoms": {"50 K": 0.7, "100 K": 3.2, "200 K": 10.1, "298 K": 16.7, "600 K": 31.6, "1000 K": 43.7}, "isochoric_heat_capacity_J_per_K_mol_atoms": {"50 K": 1.7, "100 K": 6.1, "200 K": 14.3, "298 K": 18.7, "600 K": 23.1, "1000 K": 24.2}, "isochoric_specific_heat_at_298_K_J_per_g_K": 0.517, "mean_on_site_force_constant_N_per_m": {"Mg": 173, "Co": 198, "Pd": 595, "O": 211}, "rms_displacement_along_one_axis_at_298_K_Å": {"Mg": 0.075, "Co": 0.072, "Pd": 0.056, "O": 0.076}, "rms_displacement_along_one_axis_at_0_K_Å": {"Mg": 0.05, "Co": 0.04, "Pd": 0.029, "O": 0.053}, "rms_displacement_by_axis_at_298_K_Å": {"Mg": {"a": 0.078, "b": 0.074, "c": 0.074}, "Co": {"a": 0.071, "b": 0.072, "c": 0.074}, "Pd": {"a": 0.058, "b": 0.053, "c": 0.058}, "O": {"a": 0.077, "b": 0.072, "c": 0.077}}}, "structure": {"cell": {"a": 5.886, "b": 6.019, "c": 8.754}, "sites": [["Mg", "4e", 0, 0.25, 0.6429], ["Co", "4c", 0.25, 0.25, 0.25], ["Pd", "4a", 0, 0, 0], ["O", "8h", 0, 0.0167, 0.229], ["O", "8i", 0.2288, 0.25, -0.0001]], "relaxed_in": "r²SCAN+U (U = 2.3 eV on Co)", "starting_structure": "a calculated one from the Alexandria database"}, "ground_state": {"method": "r²SCAN+U", "program": "dft", "energy_above_hull_meV_per_atom": 70, "magnetic_order": "antiferromagnetic"}, "notes_on_the_results": {"notes": ["For the interpolation, each force constant is shared among its pair's periodic images, with weights that fall as the seventh power of their distance, and the shares are then adjusted to meet Born and Huang's conditions of rotational invariance and zero stress. That leaves the modes at the superlattice's own wavevectors as they were calculated.", "With so small a gap the electrons are smeared by 0.15 eV, as a metal's are, which can put some of them across it.", "The band gap in r²SCAN+U is too small for Born charges, so the LO–TO splitting is left out near Γ, and the top of each band of modes may be too low. So may the highest frequency, and any gap between the bands may be too wide or not be real.", "The zone's boundary is listed only where a wave doubles the cell. The softest mode there has 50% of its kinetic energy on Pd, 25% on O and 20% on Co, and moves the atoms mostly along b. Co moves furthest.", "The spectrum has no gap wider than 6 cm⁻¹.", "The forces are those of its calculated antiferromagnetic order at 0 K.", "The dispersion's lines are in the reciprocal axes of the conventional cell, and run from Γ up to the wave that doubles the primitive cell. A point with * is interpolated, which is least sure for the lowest branches, and can make a real mode imaginary, or an imaginary one real. Without the LO–TO splitting, its longitudinal modes may be too low at ζ = 0, and any interpolated point is less sure."]}, "run_times": {"this_property": ["r²SCAN+U single point, 65 runs (spin-polarised): from 44 s (28 atoms, 180 k-points) to 8.3 min (56 atoms, 90 k-points) on 16 vCPUs (AMD EPYC), summing to 6.2 h.", "phonopy, phonon spectrum and thermal properties from given force constants (14 atoms): 2 s on 4 vCPUs (AMD EPYC).", "phonopy, phonon spectrum and thermal properties from given force constants (14 atoms): 9 s on 1 vCPU (Intel Xeon).", "phonopy, phonon density of states from given force constants (14 atoms): 4 s on 1 vCPU (Intel Xeon).", "phonopy, phonon dispersion from given force constants (14 atoms): 1 s on 1 vCPU (Intel Xeon).", "Together these used 99 vCPU-hours."]}}